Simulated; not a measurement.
{"formula": "BaCa2CoF8", "space_group": "P2/m", "property": "orbital make-up of the electronic states", "method": {"name": "r²SCAN+U (U = 2.3 eV on Co), with Löwdin's projections of the states", "program": "our DFT code", "known_error": "In our tests on eleven compounds of Cr to Ni, VASP's U, which acts on other orbitals than our DFT code's, gave the d states 1 to 9 points more of the valence edge, in one made the lowest empty state another band's, and moved the d states' centre up by up to 0.4 eV and the anion's p down by up to 0.6 in the five where those were compared, while another choice of orbitals often changes a share by 10 to 60% of itself."}, "notes": ["Our DFT code projects the states on free atoms' orbitals, made orthogonal by Löwdin's method, and our own script averages over energy, so counts and shares are approximate.", "A shell's centre is the mean energy of the middle 80% of its filled states, over all its element's atoms, and its marks are the means around their 10% and 90% points. Its count includes its share of the bonds, so a formally empty shell has one too.", "What a shell has below the lowest energy that is counted, as in the 2s bands of N, O and F, is left out, so its count can be short.", "Energies are from the valence-band top, and states are counted down to −12 eV, or −17 for Ba 5p. A shell may have gaps between its marks, so its centre is a mean and needn't be a level. Weight in a distant band can pull a mark far out, and the centre too.", "The U lowers the filled states of the shell that it acts on and raises the empty ones, so these figures depend on its size.", "The shares of the highest filled and the lowest empty state are means over any states that are degenerate with them. Those within 0.3 eV can differ, since a flatter band nearby can outweigh that state.", "The rest of the states lies in shells that aren't named, such as most elements' outer s, or in no orbital, as between the atoms. Most metals' empty p shells aren't projected on, so their neighbours' counts and shares take in part of that weight.", "The empty d shells of Ba and Ca are projected on for the shares, and not for the counts.", "The d shells of Ba and Ca are wide enough to take in part of the neighbours' states, so their weight in the filled states can be too high.", "These states are calculated without spin–orbit coupling, which would split Ba 5p.", "The remaining notes are on the crystal's structure and ground state.", "In our tests on five chlorides and bromides, the gap in r²SCAN with a U was up to 1.5 eV too narrow. We have tested no fluoride, whose gap may be several eV too narrow.", "r²SCAN+U can choose the wrong magnetic order, or give one to a crystal that really has none."], "caution": "The crystal's structure or ground state is in some doubt; see the notes after the results.", "structure": {"cell": {"a": 4.071, "b": 7.652, "c": 5.507, "beta": 94.52}, "sites": [["Ba", "1a", 0, 0, 0], ["Ca", "2l", 0.5, 0.2705, 0.5], ["Co", "1b", 0, 0.5, 0], ["F", "2m", 0.4787, 0, 0.7197], ["F", "2n", 0.4419, 0.5, 0.2317], ["F", "4o", 0.0334, 0.2876, 0.747]], "relaxed_in": "r²SCAN+U (U = 2.3 eV on Co)", "starting_structure": "a calculated one from the Alexandria database"}, "values": {"filled_shells": {"Ba 5p": {"electrons_per_atom": 5.9, "centre_eV": -9.68, "lower_mark_eV": -9.9, "upper_mark_eV": -7.0}, "Co 3d": {"electrons_per_atom": 7.1, "centre_eV": -2.03, "lower_mark_eV": -4.6, "upper_mark_eV": -0.1}, "F 2p": {"electrons_per_atom": 5.8, "centre_eV": -2.84, "lower_mark_eV": -4.1, "upper_mark_eV": -1.7}}, "shares_within_0.3_eV_of_the_valence_band_top_percent": {"Co 3d": 88, "F 2p": 11}, "shares_within_0.3_eV_of_the_conduction_band_bottom_percent": {"Co 3d": 95, "F 2p": 2, "the rest": 2}, "shares_of_the_highest_filled_state_percent": {"Co 3d": 85, "F 2p": 14, "the rest": 1}, "shares_of_the_lowest_empty_state_percent": {"Co 3d": 94, "F 2p": 2, "the rest": 4}}, "ground_state": {"method": "r²SCAN+U", "program": "our DFT code", "energy_above_hull_meV_per_atom": 102, "magnetic_order": "antiferromagnetic"}, "notes_on_the_results": {"notes": ["The highest energy at which Ba 5p holds most of the states is −9.43 eV, and the next band begins 4.60 eV above that.", "The remaining notes are on the crystal's structure and ground state.", "The crystal's relaxation moved far from the starting structure.", "The crystal's relaxation began in space group P-1 with 12 atoms in the primitive cell, and ended within 0.03 Å of the higher symmetry of space group P2/m.", "The electrons with a U may settle in several states, and this is the lowest that a search found in this cell."]}, "run_times": {"this_property": ["Our DFT code, r²SCAN+U single point with density of states, 2 runs (24 atoms, 4×4×4 k-mesh, 576-point k-mesh for the density of states, spin-polarised): 67 s to 6.9 min each on 16 vCPUs.", "Of these, the runs added for the analysis of the shells (methods run: r²SCAN+U) used 18 vCPU-minutes.", "Of these, the runs added for the analysis of the band edges (methods run: r²SCAN+U) used 1.8 vCPU-hours.", "A calculation may also rest on runs that weren't added for it."]}}